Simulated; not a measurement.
{"formula": "ZnTa2O6", "space_group": "Imm2", "property": "lattice thermal conductivity", "of": {"temperature_K": 600}, "method": {"name": "the phonons' Boltzmann equation with three-phonon, four-phonon and isotope scattering, and wave-like tunnelling between branches, on forces from r²SCAN", "program": "The DFT code, phono3py 4.13 and FourPhonon 1.3, with our own scripts for the force constants", "known_error": "In our tests near 300 K, some in PBEsol, crystals that were too anharmonic for this method or had imaginary modes came out at 0.3 to 4 times the measured value."}, "notes": ["The crystal is taken as perfectly ordered, and any mixing of its elements on one kind of site, as in a solid solution, would usually lower the conductivity, and greatly if their masses differ widely.", "An element's sites are numbered in the order in which the structure lists them.", "Wavevectors q are in the reciprocal axes of the conventional cell. After ≡ comes the shortest equivalent one.", "The values leave out spin–orbit coupling.", "The remaining notes are on the crystal's structure and ground state.", "In a wide-gap oxide of Ti, V, Nb, Ta, Mo or W, the gap in r²SCAN is typically 0 to 15% below the measured edge of absorption, by our tests."], "caution": "Some of these results are doubtful; see the notes after them.", "structure": {"cell": {"a": 5.625, "b": 7.483, "c": 5.152}, "sites": [["Zn", "2a", 0, 0, 0], ["Ta", "4d", 0, 0.2562, 0.4681], ["O", "2a", 0, 0, 0.6196], ["O", "2b", 0, 0.5, 0.352], ["O", "8e", 0.2277, 0.1842, 0.1815]], "relaxed_in": "r²SCAN", "starting_structure": "a calculated one from the Materials Project"}, "values": {"conductivity_W_per_m_K": null}, "ground_state": {"method": "r²SCAN", "program": "dft", "energy_above_hull_meV_per_atom": 47, "magnetic_order": "none"}, "notes_on_the_results": {"notes": ["The conductivity isn't settled, since at 600 K the calculated widths of its phonons are on average 9.5% of their frequencies, and we trust this perturbation theory only up to 8%. The fitted force constants give no imaginary phonon.", "The solution itself came to 2.65 W/(m K), as a mean over directions. That and the figures below may be far off, and count as no values. In our tests, crystals that were too anharmonic mostly came out at 0.4 to 0.9 times their measured conductivities, but CuI at 4 times. The force constants were fitted to the forces in 158 randomly displaced supercells, with Born charges found by perturbation theory with r²SCAN.", "By direction, the solution came to 2.93 W/(m K) along a, 2.93 along b and 2.07 along c.", "The heat capacity is 3.18 MJ/(m³ K). In displacements as large as classical thermal motion's, the cubic forces are 20% of the harmonic ones. The strongest bonds set that figure, which says little of a loosely held atom. Over all the modes, most of which carry little heat, the phonons' widths are on average 9.5% of their frequencies. Four-phonon collisions make 18% of the scattering of those that carry the heat.", "Half of the heat is carried by phonons below 69 cm⁻¹, and nine tenths below 289, in a spectrum that reaches 950. Half is carried by free paths of over 4.7 nm, in modes that hold 1.7% of the heat capacity. Half is carried by phonons that are faster than 3.0 km/s, and half by those that live longer than 1.6 ps. These medians follow whichever modes still carry the heat, so more scattering can raise them.", "By frequency, in steps of 50 cm⁻¹ from zero, the shares of the heat are 28, 40, 12, 4, 3, 2, 2, 1 and 1%, with 5% above 450. By branch, counted from the lowest at each wavevector, the first 6 carry 19, 30, 19, 6, 5 and 3%, and the other 21 together 17%.", "These are the 8 modes with the largest shares of the heat on this mesh of 1,134 wavevectors, each with its number of equivalent wavevectors, its frequency, speed and lifetime, and their joint share: branch 2 at q = (0, 1/7, 0), ×2, 20 cm⁻¹, 3.0 km/s, 74 ps, 4.2%; branch 3 at q = (0, 0, 1/9), ×2, 43 cm⁻¹, 5.9 km/s, 14 ps, 3.6%; branch 2 at q = (1/9, 0, 1/9), ×4, 30 cm⁻¹, 3.0 km/s, 24 ps, 2.5%; branch 3 at q = (1/9, 0, 1/9), ×4, 62 cm⁻¹, 6.2 km/s, 4.4 ps, 2.1%; branch 3 at q = (1/9, 0, 0), ×2, 46 cm⁻¹, 6.9 km/s, 6.3 ps, 2.0%; branch 3 at q = (0, 1/7, 1/9), ×4, 56 cm⁻¹, 5.9 km/s, 4.6 ps, 1.9%; branch 2 at q = (1/9, 0, 0), ×2, 24 cm⁻¹, 3.7 km/s, 20 ps, 1.9%; branch 2 at q = (0, 1/7, 1/9), ×4, 37 cm⁻¹, 3.7 km/s, 8.2 ps, 1.4%. The modes nearest Γ also stand for the longer waves that the mesh misses, so their shares, and those of the lowest frequencies, depend on the mesh. The four-phonon rates are sampled at random, so the lifetime and share of a mode that is scattered mostly that way can be far off.", "It would be 16% higher without four-phonon scattering, the same with one isotope of each element, and 1% lower by relaxation times, which treat every collision as resisting the flow. Tunnelling between modes gives 31% of it, or 0.82 W/(m K), which is left out of the shares of the heat above. Our own correction for the longest sound waves, which phono3py's mesh samples poorly, gives 8% of the conductivity. In grains of 100 nm, whose walls scatter every phonon, it is 2.38 W/(m K), or 90% as much. That includes 0.82 W/(m K) of tunnelling, which was calculated again with the walls' scattering added to the modes' widths. Of the heat in those grains, tunnelling aside, half is carried below 83 cm⁻¹ and nine tenths below 326, and the lowest three branches carry 64%. With tunnelling, the conductivity within such a grain is 2.72 W/(m K) along a, 2.63 along b and 1.81 along c. Tunnelling isn't calculated again for the mean values without four-phonon scattering and with one isotope of each element, but is held at 0.82 W/(m K).", "By the fitted force constants, the lowest optical mode at Γ is 81 cm⁻¹, with 100% of its kinetic energy on O (100% on O3); and the lowest mode of the waves that double the cell, at the zone-boundary point q = (0, 0, 1) ≡ (0, 1, 0), is 41 cm⁻¹, moving the atoms mostly along b, with 99% of its kinetic energy on Ta. A mode can be low because its atoms are heavy, so these shares needn't show which atom is held most loosely.", "At 600 K its phonons are strongly damped. Heat then also shifts their frequencies, which is left out, and can change the value by a third or more.", "A separate calculation of its harmonic spectrum, by frozen waves, found no imaginary mode at its own wavevectors.", "The remaining notes are on the crystal's structure and ground state.", "The crystal's relaxation began in space group Pmn2_1 with 18 atoms in the primitive cell, and ended within 0.03 Å of the higher symmetry of space group Imm2.", "The crystal lies 47 meV per atom above another structure of this formula, a measured one (COD 2002311) in space group Pbcn."]}, "run_times": {"this_property": ["Drawing of randomly displaced supercells: 1 s on 4 vCPUs (Intel Xeon).", "r²SCAN single point, 160 runs: from 4 s (27 atoms, 9 k-points) to 52 s (45 atoms, 9 k-points) on 4 vCPUs, summing to 57 min.", "r²SCAN single point, 2 runs (45 atoms, 12 k-points): 10 to 17 s each on 16 vCPUs.", "r²SCAN DFPT permittivity and Born charges with their ground state (9 atoms, 75 k-points, further k-points of its own for the field's response): 50 s on 4 vCPUs (Intel Xeon).", "phono3py and FourPhonon, phonon Boltzmann transport with three-phonon scattering and randomly sampled four-phonon processes, after a fit of force constants to given forces (9 atoms, 1,134 three-phonon q-points): 3.1 min on 16 vCPUs (AMD EPYC).", "Together these used 4.8 vCPU-hours."]}}